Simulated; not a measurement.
{"formula": "Tl3ScF6", "space_group": "Fm-3m", "property": "spin–orbit splittings at the band edges", "method": {"name": "r²SCAN with spin–orbit coupling", "program": "dft", "known_error": "In our tests on 11 semiconductors with no atom heavier than tellurium, r²SCAN's split-off energies were typically 5% under the measured ones (in Carrier and Wei, arXiv:cond-mat/0403409), while its gaps are usually too narrow, and its spin splittings have had only one test against measurement (Sakano et al., arXiv:1205.3005)."}, "notes": ["The bands, and so the gap, were made self-consistent with spin–orbit coupling, with no atom moved.", "The crystal has an inversion, which with time reversal keeps every level twofold, so no band's spins are split.", "The remaining notes are on the crystal's structure and ground state.", "The gap of a halide in r²SCAN is typically 25 to 35% too narrow, by our tests.", "With spin–orbit coupling a gap in r²SCAN is usually too narrow, so it needn't be nearer the real one than the gap without."], "caution": "The crystal's structure or ground state is in some doubt; see the notes after the results.", "values": {"r²SCAN_gap_without_the_coupling_eV": 3.32, "r²SCAN_gap_with_the_coupling_eV": 3.03, "valence_top_at": "L", "conduction_bottom_at": "W", "valence_spin_splitting_meV": 0, "valence_spin_splitting_coefficient_α_eV_Å": 0, "conduction_spin_splitting_meV": 0, "conduction_spin_splitting_coefficient_α_eV_Å": 0}, "structure": {"cell": {"a": 9.208}, "sites": [["Tl", "4a", 0, 0, 0], ["Tl", "8c", 0.25, 0.25, 0.25], ["Sc", "4b", 0.5, 0.5, 0.5], ["F", "24e", 0.282, 0, 0]], "relaxed_in": "r²SCAN", "starting_structure": "a calculated one from the Materials Cloud three-dimensional crystals database, as copied in the data set Massive Atomic Diversity"}, "ground_state": {"method": "r²SCAN", "program": "dft", "energy_above_hull_meV_per_atom": 51, "magnetic_order": "none"}, "notes_on_the_results": {"notes": ["Without the coupling, neither edge is a threefold level that lies clear of the other bands, so no split-off energy is given.", "The remaining notes are on the crystal's structure and ground state.", "The crystal lies 51 meV per atom above another structure of this formula, one from our own calculations in space group C2/c."]}, "run_times": {"this_property": ["r²SCAN+SOC single point with band energies (10 atoms, 4×4×4 k-mesh, with a search for the band edges over many further k-points): 9 s on 16 vCPUs (AMD EPYC)."]}}